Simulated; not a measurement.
{"material": "amorphous SiO₂/largely crystalline HfO₂ with an oxide layer of 75% Ta and 25% Li", "family": "dipole layers between amorphous silica and largely crystalline hafnia", "design": {"dopant": "Li", "codopant": "Ta", "share": 75}, "added_cations_1e14_per_cm2": {"Li": 1.81, "Ta": 5.44}, "method": "Learned potentials made this structure. NEP89 quenched the two films, and PET-MAD relaxed them, and then, with every mass set to 25 u, melted the middle of the stack at 5000 K, held it at 3200 K for 4.5 ps, cooled it to 1400 K in 9 ps and then to 100 K, and relaxed it. r²SCAN at 500 eV (PAW, Γ point, dipole correction) then relaxed it for up to 12 steps, towards 0.12 eV/Å. Atoms tagged 0 stayed where the potentials put them, and those tagged 2 moved as one body. The undoped stacks' and crystalline oxides' values were calculated beforehand in the DFT code, with the same PAW files. A threshold shift is the vacuum step of a blank, which is the same stack with a layer of HfO₂, less this stack's.", "check_against_measurements": "This method missed its check: for six elements, differences between mean shifts were 0.32 V off, where 0.25 was allowed and predicting no change gives 0.44. That supports a large change's direction, and not its size. The other quantities are unchecked. No measured shift was compared for Li.", "limits": "There is no silicon channel, gate metal or fixed charge, and the layer was put at the interface by hand. The potentials have no explicit long-range electrostatics. PET-MAD's energies favour large dipoles more than r²SCAN's do, so it probably exaggerates differences between layers. The slab's free faces can set its gap. The melt's height is fixed by an assumed volume for each oxide, which the added thickness mostly repeats.", "note": "This is one small glass. Its step scatters from glass to glass by 0.6 to 1.2 V, depending on the layer, so only the mean of many is a prediction. A state's shares are as the DFT code divides it among the atoms, and another division would give other shares.", "zero_of_the_shifts": "The blank only adds HfO₂ to HfO₂, which should shift nothing, yet its vacuum step lies 0.26 ± 0.05 V from that of the stack with no layer, for an unknown cause. So the zero of these shifts is unsure by about that much, and those from the blank were mostly more negative than the measured ones.", "threshold_shift_of_all_cells_V": {"mean": -0.517, "standard_error": 0.08, "cells": 126, "mean_from_the_stack_with_no_layer": -0.257}, "r2SCAN": {"vacuum_step_hafnia_less_silica_eV": -1.369, "slab_gap_eV": 4.069, "highest_filled_state_shares": {"O": 0.96, "Si": 0.01, "Hf": 0.03, "Ta": 0.01, "Li": 0.0}, "lowest_empty_state_shares": {"O": 0.33, "Si": 0.0, "Hf": 0.23, "Ta": 0.44, "Li": 0.0}, "threshold_shift_V": -0.191, "largest_force_left_eV_per_angstrom": 0.045, "dopants": {"Li": {"effective_coordination_number": 3.11, "oxygen_bond_angstrom": 1.911, "share_of_its_oxygens_on_Si": 0.14, "share_of_its_oxygens_on_Hf": 0.71}, "Ta": {"effective_coordination_number": 5.42, "oxygen_bond_angstrom": 1.966, "share_of_its_oxygens_on_Si": 0.27, "share_of_its_oxygens_on_Hf": 0.73}}, "Si_O_Si_bridges": 43, "oxygens_on_one_Si": 11, "O_O_bonds": 0}, "structure_from_the_learned_potentials": {"cell_angstrom": [10.5, 10.5, 29.0], "elements": "O O Si O O O O Si Si O O Si O O O Si O O Si Si Si O O Si O O O Si O O Si Si O O O O O Si Si O O O Si Si O O Si O O Si O O O O O O O O O Si O Si Si O O O O Si Si O O Si O Hf O Hf O Hf Hf O O Hf Hf O O O O Hf O O O O O O O Hf O Hf O Hf O Hf O O Hf O O Hf O O O Hf O Hf O O O O O Hf O O O Hf O O O O Hf Hf O Hf Hf Hf O O O Hf O O O O O Hf O Ta Ta O Ta O Ta O Ta O O Li Ta O O O O O O O O O Li O", "tags": "011101000101001110010010000011001100010010101110111010100001101011110111112211121121222211222112111112122111222222221111121112121221121222211222111111111111111111111111", "positions_angstrom": [[2.293, 9.936, 7.128], [7.267, 10.388, 10.323], [5.361, 7.468, 12.062], [2.51, 5.682, 10.596], [10.026, 10.475, 7.333], [6.988, 8.254, 12.038], [7.614, 9.796, 6.024], [3.198, 8.731, 6.534], [0.568, 2.601, 8.601], [7.332, 8.912, 15.391], [9.346, 1.275, 5.236], [4.595, 10.359, 11.98], [1.461, 1.271, 8.609], [9.196, 4.045, 5.368], [6.418, 3.704, 12.046], [6.616, 6.723, 9.551], [7.615, 5.819, 13.02], [6.15, 9.936, 8.18], [1.002, 10.329, 8.028], [7.632, 4.866, 11.759], [3.392, 6.002, 7.41], [3.493, 7.612, 7.686], [9.057, 4.185, 11.572], [0.441, 7.893, 5.733], [5.853, 1.203, 6.218], [0.282, 7.858, 7.375], [1.754, 5.787, 7.476], [6.083, 5.442, 6.675], [7.736, 7.896, 9.492], [4.774, 0.397, 10.433], [0.398, 6.431, 8.185], [9.341, 2.633, 6.157], [7.222, 5.463, 10.347], [4.01, 3.673, 10.801], [2.081, 8.043, 5.462], [0.166, 2.857, 7.059], [4.703, 9.292, 6.052], [2.998, 4.384, 9.736], [6.062, 10.117, 6.564], [10.09, 9.16, 5.152], [0.263, 5.912, 15.141], [6.029, 2.026, 8.679], [0.3, 6.897, 13.842], [9.2, 10.286, 5.928], [0.768, 9.55, 9.422], [1.643, 3.671, 9.229], [0.449, 9.247, 10.955], [9.614, 5.577, 7.59], [3.842, 1.874, 15.811], [4.784, 4.24, 12.124], [9.994, 2.456, 9.845], [6.267, 6.156, 8.118], [4.33, 3.412, 13.43], [4.55, 5.86, 6.209], [3.27, 0.412, 12.741], [10.116, 6.56, 5.222], [7.469, 5.895, 5.902], [5.995, 3.833, 6.679], [8.076, 2.392, 7.137], [6.05, 0.499, 9.412], [4.313, 8.757, 12.092], [9.087, 5.544, 6.013], [9.599, 2.661, 11.429], [3.85, 4.76, 8.38], [1.48, 8.026, 11.251], [9.374, 8.991, 11.151], [5.366, 7.305, 10.37], [1.196, 6.464, 11.063], [6.465, 2.39, 7.161], [8.338, 1.731, 11.811], [0.202, 6.398, 9.766], [7.825, 8.919, 10.75], [5.82, 3.434, 17.144], [8.394, 0.713, 19.664], [4.702, 0.584, 21.838], [8.194, 1.845, 23.417], [9.328, 3.028, 16.398], [3.209, 0.196, 16.645], [4.198, 3.615, 18.856], [6.44, 2.996, 23.846], [5.315, 7.651, 16.824], [6.621, 9.2, 17.199], [9.94, 4.431, 22.315], [8.198, 4.891, 17.912], [4.701, 5.833, 21.833], [9.947, 0.555, 23.791], [1.191, 0.589, 21.834], [4.696, 7.093, 23.414], [7.202, 7.498, 18.477], [5.456, 2.278, 19.641], [9.95, 8.246, 23.844], [8.197, 8.561, 22.031], [4.699, 8.56, 22.026], [1.558, 10.399, 17.679], [5.25, 5.321, 19.002], [4.695, 1.846, 23.417], [7.944, 2.254, 18.454], [6.446, 5.794, 17.468], [8.397, 1.644, 14.613], [9.584, 3.609, 18.52], [2.489, 6.833, 16.599], [1.192, 1.846, 23.416], [3.364, 9.34, 15.164], [1.191, 3.313, 22.025], [1.193, 7.096, 23.411], [7.717, 6.293, 15.701], [10.089, 4.46, 20.237], [10.443, 2.167, 14.64], [6.451, 0.555, 23.789], [4.694, 3.307, 22.022], [2.943, 5.804, 23.776], [9.947, 9.683, 22.318], [8.19, 5.839, 21.834], [2.942, 4.426, 22.312], [8.191, 3.312, 22.027], [1.186, 5.836, 21.831], [4.751, 10.139, 17.827], [2.76, 4.448, 20.118], [3.136, 5.205, 14.779], [6.98, 1.91, 13.198], [2.49, 7.057, 19.613], [2.944, 8.243, 23.842], [2.974, 9.946, 20.256], [4.698, 0.494, 19.729], [5.553, 7.47, 13.831], [6.445, 5.804, 23.79], [9.857, 9.764, 20.243], [6.444, 8.245, 23.848], [4.07, 7.101, 15.382], [6.45, 9.679, 22.32], [8.202, 0.588, 21.836], [1.426, 0.564, 19.505], [8.638, 8.116, 19.693], [6.443, 4.43, 22.317], [1.208, 3.414, 15.404], [9.942, 2.997, 23.844], [2.944, 0.554, 23.785], [8.196, 7.093, 23.418], [2.943, 2.995, 23.842], [8.352, 9.701, 18.319], [3.013, 1.718, 18.99], [1.196, 8.563, 22.02], [9.941, 5.805, 23.786], [2.947, 9.679, 22.317], [9.409, 7.718, 13.803], [1.225, 5.834, 19.734], [4.477, 3.652, 15.392], [5.839, 0.392, 12.866], [1.781, 5.11, 16.194], [0.128, 2.508, 12.694], [7.558, 7.4, 14.252], [6.815, 0.701, 16.632], [2.005, 9.86, 13.677], [0.814, 10.206, 12.207], [0.786, 4.876, 17.96], [4.257, 6.542, 20.063], [7.398, 2.388, 16.462], [10.185, 7.038, 19.484], [3.277, 4.07, 17.072], [1.163, 0.522, 14.853], [10.224, 1.751, 19.4], [6.553, 10.041, 20.167], [4.822, 5.841, 12.237], [5.267, 5.43, 15.795], [0.565, 6.003, 12.485], [1.518, 7.996, 13.962], [9.162, 5.251, 16.128], [6.36, 3.035, 14.857]]}, "structure_after_r2SCAN": {"cell_angstrom": [10.5, 10.5, 29.0], "elements": "O O Si O O O O Si Si O O Si O O O Si O O Si Si Si O O Si O O O Si O O Si Si O O O O O Si Si O O O Si Si O O Si O O Si O O O O O O O O O Si O Si Si O O O O Si Si O O Si O Hf O Hf O Hf Hf O O Hf Hf O O O O Hf O O O O O O O Hf O Hf O Hf O Hf O O Hf O O Hf O O O Hf O Hf O O O O O Hf O O O Hf O O O O Hf Hf O Hf Hf Hf O O O Hf O O O O O Hf O Ta Ta O Ta O Ta O Ta O O Li Ta O O O O O O O O O Li O", "tags": "011101000101001110010010000011001100010010101110111010100001101011110111112211121121222211222112111112122111222222221111121112121221121222211222111111111111111111111111", "positions_angstrom": [[2.293, 9.936, 7.128], [7.392, 10.487, 10.235], [5.47, 7.577, 11.971], [2.555, 5.677, 10.585], [10.026, 10.475, 7.333], [7.098, 8.36, 11.924], [7.614, 9.796, 6.024], [3.198, 8.731, 6.534], [0.568, 2.601, 8.601], [7.483, 9.176, 15.166], [9.346, 1.275, 5.236], [4.698, 10.452, 11.968], [1.461, 1.271, 8.609], [9.196, 4.045, 5.368], [6.554, 3.83, 11.932], [6.708, 6.828, 9.478], [7.784, 5.95, 12.953], [6.15, 9.936, 8.18], [1.002, 10.329, 8.028], [7.773, 4.994, 11.696], [3.392, 6.002, 7.41], [3.493, 7.612, 7.686], [9.173, 4.258, 11.524], [0.441, 7.893, 5.733], [5.853, 1.203, 6.218], [0.282, 7.858, 7.375], [1.754, 5.787, 7.476], [6.083, 5.442, 6.675], [7.822, 8.006, 9.36], [4.857, 0.428, 10.416], [0.398, 6.431, 8.185], [9.341, 2.633, 6.157], [7.393, 5.627, 10.294], [4.105, 3.71, 10.756], [2.081, 8.043, 5.462], [0.166, 2.857, 7.059], [4.703, 9.292, 6.052], [3.021, 4.371, 9.734], [6.062, 10.117, 6.564], [10.09, 9.16, 5.152], [0.402, 6.121, 15.084], [6.029, 2.026, 8.679], [0.443, 7.065, 13.766], [9.2, 10.286, 5.928], [0.838, 9.517, 9.388], [1.66, 3.651, 9.256], [0.544, 9.271, 10.927], [9.614, 5.577, 7.59], [4.079, 2.08, 15.662], [4.922, 4.342, 12.02], [9.96, 2.48, 9.784], [6.267, 6.156, 8.118], [4.508, 3.515, 13.337], [4.55, 5.86, 6.209], [3.374, 0.565, 12.672], [10.116, 6.56, 5.222], [7.469, 5.895, 5.902], [5.995, 3.833, 6.679], [8.076, 2.392, 7.137], [6.105, 0.523, 9.386], [4.394, 8.851, 12.062], [9.087, 5.544, 6.013], [9.66, 2.722, 11.373], [3.85, 4.76, 8.38], [1.565, 8.043, 11.204], [9.465, 9.053, 11.096], [5.464, 7.443, 10.286], [1.255, 6.484, 11.036], [6.465, 2.39, 7.161], [8.396, 1.811, 11.769], [0.23, 6.401, 9.767], [7.937, 9.012, 10.635], [6.005, 3.649, 17.002], [8.638, 0.977, 19.427], [4.961, 0.918, 21.604], [8.453, 2.18, 23.183], [9.563, 3.254, 16.235], [3.421, 0.424, 16.498], [4.452, 3.858, 18.665], [6.699, 3.331, 23.612], [5.526, 7.902, 16.676], [6.843, 9.445, 17.004], [10.199, 4.766, 22.081], [8.419, 5.128, 17.708], [4.96, 6.168, 21.599], [10.206, 0.89, 23.558], [1.449, 0.924, 21.6], [4.955, 7.428, 23.181], [7.451, 7.765, 18.294], [5.706, 2.537, 19.455], [10.208, 8.581, 23.61], [8.456, 8.896, 21.797], [4.957, 8.895, 21.792], [1.764, 10.61, 17.512], [5.502, 5.564, 18.847], [4.953, 2.18, 23.184], [8.176, 2.548, 18.293], [6.672, 6.063, 17.313], [8.547, 1.856, 14.513], [9.833, 3.884, 18.34], [2.67, 7.01, 16.444], [1.45, 2.181, 23.182], [3.551, 9.521, 15.049], [1.45, 3.648, 21.791], [1.452, 7.431, 23.177], [7.903, 6.567, 15.562], [10.329, 4.779, 20.023], [10.615, 2.331, 14.532], [6.709, 0.89, 23.555], [4.952, 3.642, 21.789], [3.202, 6.138, 23.543], [10.205, 10.018, 22.084], [8.448, 6.174, 21.6], [3.201, 4.761, 22.078], [8.45, 3.647, 21.793], [1.444, 6.171, 21.597], [4.976, 10.354, 17.633], [3.001, 4.732, 19.899], [3.347, 5.405, 14.602], [7.064, 2.047, 13.143], [2.754, 7.342, 19.337], [3.203, 8.578, 23.609], [3.221, 10.238, 20.035], [4.945, 0.761, 19.505], [5.71, 7.591, 13.712], [6.703, 6.138, 23.556], [10.125, 10.062, 20.011], [6.703, 8.58, 23.614], [4.249, 7.32, 15.271], [6.708, 10.014, 22.086], [8.461, 0.923, 21.602], [1.66, 0.844, 19.3], [8.916, 8.395, 19.468], [6.701, 4.765, 22.083], [1.412, 3.608, 15.164], [10.2, 3.332, 23.61], [3.203, 0.889, 23.551], [8.454, 7.428, 23.185], [3.202, 3.33, 23.608], [8.61, 9.959, 18.088], [3.266, 1.968, 18.729], [1.455, 8.898, 21.787], [10.199, 6.14, 23.553], [3.206, 10.014, 22.084], [9.58, 7.921, 13.662], [1.493, 6.123, 19.5], [4.691, 3.872, 15.268], [5.946, 0.494, 12.838], [1.982, 5.288, 15.995], [0.251, 2.551, 12.569], [7.72, 7.62, 14.085], [7.012, 0.964, 16.514], [2.136, 9.997, 13.615], [0.943, 10.262, 12.135], [1.028, 5.094, 17.773], [4.507, 6.837, 19.819], [7.624, 2.641, 16.32], [10.456, 7.332, 19.219], [3.465, 4.269, 16.9], [1.3, 0.678, 14.774], [10.472, 2.038, 19.171], [6.81, 10.334, 19.934], [4.958, 5.941, 12.119], [5.44, 5.66, 15.704], [0.649, 6.07, 12.476], [1.692, 8.119, 13.883], [9.337, 5.509, 15.983], [6.592, 3.328, 14.728]]}, "run_times": ["melt and quench of 2 cells with the learned potential PET-MAD, 64 runs (168 atoms): 2,199 to 11,601 s each on 4 vCPUs (AMD EPYC, Intel Xeon).", "r²SCAN relaxation, 127 runs (168 atoms): 124 to 690 s each on 16 vCPUs (AMD EPYC, Intel Xeon).", "HSE06 single point, 4 runs (168 atoms): 436 to 1,161 s each on 16 vCPUs (AMD EPYC, Intel Xeon)."]}